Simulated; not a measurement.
{"formula": "Rh2Ge3Se3", "space_group": "R-3", "property": "point defect", "of": {"defect": "S on Se's site", "site": ["Se", "18f", 0.0242, 0.1866, 0.3338]}, "method": {"name": "HSE06 supercell at one k-point, with the atoms held where r²SCAN left them after a search in PBEsol, and corrected for its size", "program": "VASP 6.6.1, with our DFT code for the band gap and the permittivities, and pydefect 0.10.1 for the correction"}, "notes": ["VASP then ran HSE06 on one of the defect's structures and on the perfect cell, with the atoms held. Those are the states that were stable in r²SCAN or might become so, and the hybrid hasn't tested any other charge. The valence-band top is the perfect cell's highest level, moved by r²SCAN's step from its k-point to the true top, and the gap of 1.0 eV is HSE06's by our DFT code.", "An electron that might trap itself beside it wasn't sought. Only the nearest neighbours are listed, so longer bonds may be left out."], "values": {"host_band_gap_eV": 0.97, "stable_charges": [0], "transition_levels": []}, "structure": {"cell": {"a": 12.125, "c": 14.93}, "sites": [["Rh", "6c", 0, 0, 0.2469], ["Rh", "18f", 0.0011, 0.4973, 0.2491], ["Ge", "18f", 0.0106, 0.174, 0.8391], ["Ge", "18f", 0.0587, 0.6036, 0.106], ["Se", "18f", 0.0242, 0.1866, 0.3338], ["Se", "18f", 0.0509, 0.597, 0.5966]], "relaxed_in": "r²SCAN", "starting_structure": "a calculated one from the Materials Project"}, "ground_state": {"method": "r²SCAN", "program": "our DFT code", "energy_above_hull_meV_per_atom": 0, "magnetic_order": "none"}, "notes_on_the_results": {"notes": ["Charges from +2 to −2 were calculated, in a supercell of 64 atoms whose images lie 12.1 Å apart. There, at one mean-value k-point, away from Γ, VASP relaxed 16 defect structures with PBEsol, and then, with r²SCAN, the best at each charge that the defect held. A relaxation stops, often at its first step in the second functional, once it is predicted to gain under 4 meV more in the first or 8 meV in the second, and that gain is counted. One that runs out of steps may have up to 50 meV left. The size correction (after Kumagai and Oba) uses a static permittivity of 22. Of two sites it is on the one that is lowest at a charge of 0, by 0.00 eV in PBEsol. Its other charges were started only there, and on another site its levels may differ.", "The defect is neutral at every Fermi level, with no level found in the gap. No positive state was found to be stable in the gap. No negative state was found to be stable in the gap.", "Counting from the valence-band top, the study from r²SCAN's energies, in the same gap, has no level in the gap.", "At a charge of 0, it has 2 Rh at 2.43 to 2.50 Å and 2 Ge at 2.44 to 2.64 Å, where Se had 2 Rh at 2.50 to 2.55 Å and 2 Ge at 2.52 to 2.68 Å.", "The remaining notes are on the crystal's structure and ground state.", "At its size, the gap in r²SCAN is typically 20 to 40% too narrow, by our tests, and can be under half the real one."], "on_the_method": {"known_error": "This sort of defect wasn't checked systematically, but donors' levels deeper than 0.1 eV were 0.3 eV from measured ones on average, and anion vacancies' 0.5 eV."}}, "run_times": {"this_property": ["Our DFT code, r²SCAN single point (32 atoms, 3×3×3 k-mesh): 26 s on 4 vCPUs (AMD EPYC).", "Our DFT code, HSE06 single point with band energies (32 atoms, 32 k-points, bands at 1 k-point): 5.1 min on 32 vCPUs (AMD EPYC).", "Our DFT code, HSE06 single point (32 atoms, 32 k-points): 3.8 min on 32 vCPUs (AMD EPYC).", "Our DFT code, r²SCAN single point with band energies (32 atoms, 32 k-points, bands at 4 k-points): 14 s on 16 vCPUs (AMD EPYC).", "Our DFT code, r²SCAN DFPT Γ-point phonons, permittivity and Born charges with their ground state (32 atoms, 54 k-points, further k-points of its own for the field's response): 10 min on 16 vCPUs (AMD EPYC).", "pydefect, finite-size charge corrections, 12 runs: 2 to 4 s each on 4 vCPUs (AMD EPYC), summing to 31 s.", "Its runs, timed or not, include those on the perfect crystal, and the semilocal search for the defect's structures."]}}